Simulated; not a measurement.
{"formula": "Cr5Ir", "space_group": "P4/mmm", "property": "magnetic ordering temperature, exchange couplings and magnons", "method": {"name": "r²SCAN linear response, with a classical Monte Carlo", "program": "The DFT code and UppASD 6.0.2"}, "notes": ["The spins are turned slightly, with all the electrons free to relax, and the energy is mapped on E = −Σ J e·e over pairs of unit vectors, so a positive J favours parallel spins.", "In a ferrimagnet the Curie–Weiss temperature describes only the susceptibility far above the transition, and says little about the transition itself.", "The Curie–Weiss temperature is much rougher than an ordering temperature, and can have the wrong sign where couplings compete.", "A coupling's neighbours are the number of such pairs that an atom of its first site has, on average.", "An element's sites are numbered as they come in the structure.", "The values leave out spin–orbit coupling.", "The remaining notes are on the crystal's structure and ground state.", "r²SCAN puts the magnetic metals Cr, Fe and Co too low in energy beside many of their compounds, so one that has been made can seem unstable, most of all where that element is among its competing phases.", "r²SCAN can give a metal moments that are too large, or that the real one lacks, and can choose the wrong order.", "r²SCAN's large moments on Cr made several metals' volumes over 5% too large in our tests."], "caution": "Some of these results are doubtful; see the notes after them.", "values": {"curie_temperature_K": 2670, "mean_field_temperature_K": 3980, "curie_weiss_temperature_K": -5310, "model_keeps_the_order": true, "magnon_bandwidth_meV": 954, "spin_wave_stiffness_meV_Å2": 2740, "exchange_stiffness_pJ_per_m": 42, "mean_spins_with_what_they_induce_μB": {"Cr1": 2.54, "Cr2": 2.71, "Cr3": 2.48}, "chief_couplings": [{"pair": "Cr2–Cr3", "distance_Å": 2.53, "neighbours": 4, "spins": "opposed", "J_meV": -166.0}, {"pair": "Cr1–Cr3", "distance_Å": 2.56, "neighbours": 8, "spins": "opposed", "J_meV": -171.2}, {"pair": "Cr1–Cr2", "distance_Å": 2.9, "neighbours": 2, "spins": "parallel", "J_meV": -52.6}, {"pair": "Cr1–Cr1", "distance_Å": 2.96, "neighbours": 4, "spins": "parallel", "J_meV": -22.3}, {"pair": "Cr2–Cr2", "distance_Å": 2.96, "neighbours": 4, "spins": "parallel", "J_meV": -8.2}, {"pair": "Cr2–Cr2", "distance_Å": 3.24, "neighbours": 1, "spins": "parallel", "J_meV": 56.2}, {"pair": "Cr2–Cr2", "distance_Å": 5.8, "neighbours": 1, "spins": "parallel", "J_meV": 27.7}, {"pair": "Cr3–Cr3", "distance_Å": 2.96, "neighbours": 5, "spins": "parallel", "J_meV": -25.3}, {"pair": "Cr3–Cr3", "distance_Å": 4.18, "neighbours": 8, "spins": "parallel", "J_meV": -11.6}]}, "structure": {"cell": {"a": 2.956, "c": 9.037}, "sites": [["Cr", "1a", 0, 0, 0], ["Cr", "2g", 0, 0, 0.3209], ["Cr", "2h", 0.5, 0.5, 0.164], ["Ir", "1d", 0.5, 0.5, 0.5]], "relaxed_in": "r²SCAN", "starting_structure": "a calculated one from the Alexandria database"}, "ground_state": {"method": "r²SCAN", "program": "dft", "energy_above_hull_meV_per_atom": 100, "magnetic_order": "ferrimagnetic"}, "notes_on_the_results": {"notes": ["Its ordering temperature is far above any that has been measured, so it is probably much too high.", "In this calculation it is a metal. The moment on Ir (0.22 μB) counts as induced, and not as a spin. Induced moments are by Hirshfeld's partitioning.", "All of one atom's couplings add up to: Cr1 +1150, Cr2 +591, Cr3 +1220 meV. In such a sum each counts as positive where it favours this order. The model fades them out between 12 and 24 Å, and each sum is of the faded ones, though the chief couplings are given whole. In the model, parallel spins lie 1180 meV per spin above this order, with the structure held.", "In the model this order is stable against every small turn, so no spiral, canting or other order lies lower.", "The magnons are from linear spin-wave theory without anisotropy. The higher magnons would be broadened by the electrons' spin flips.", "The response is on a k-mesh of 1,152 points, with a smearing of 0.1 eV.", "A metal's distant couplings converge slowly. In our test on 142 metals of up to 16 atoms, by the force theorem, a k-mesh 1.5 times as fine, with the couplings faded out by 36 Å, changed the mean-field temperature by a median 1%. It changed those stiffnesses and magnon speeds that we would give as values by a median 3%, and one in ten by over 14%, and it reversed the order's stability against small turns in 9 of the metals."]}, "run_times": {"this_property": ["r²SCAN single point (6 atoms, 243 k-points, spin-polarised, light settings): 9 s on 4 vCPUs (Intel Xeon).", "r²SCAN single point with exchange couplings (6 atoms, 1,152 k-points, spin-polarised): 10 min on 4 vCPUs (Intel Xeon).", "UppASD, classical Heisenberg Monte Carlo temperature scan with the model's ground state and spin waves (5 spins and 9,149 couplings per cell, supercells of some thousands of spins): 11 min on 4 vCPUs (AMD EPYC).", "Together these used 86 vCPU-minutes."]}}